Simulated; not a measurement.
{"film": "amorphous CaMgSi₂O₆", "guest": "Fe", "charge": "+2", "method": "Plane-wave PAW DFT in our DFT code, at Γ, in fixed periodic cells with one added atom of the guest. Many starts were proposed by a learned potential, and r²SCAN found every structure here, with a cutoff of 330 eV, coarse grids and a held total spin. Energies are single points at those structures, with a free spin and the program's search for lower electronic states, in r²SCAN, r²SCAN+rVV10 and PBEsol at 570 eV, and in HSE06 and DD-PBE0 at 510 eV. (The cutoffs are smooth, and the program's warnings quote their upper ends, 10% higher.) Another method may prefer another site, spin or path than r²SCAN's. DD-PBE0 is PBE0 with 1/ε∞ of exact exchange, here 0.38. A full shell with a wide gap was tested for a magnetic state only in r²SCAN. There is no spin–orbit coupling, and no thermal or zero-point term. A cell's highest filled and lowest empty Kohn–Sham levels are given where they lie at the guest, shifted for its images, which can put them outside the gap.", "cells": "The film is modelled by 6 periodic cells, with no surface, which were chosen from 8 for a low energy, a wide gap and few dangling bonds. First the learned potential PET-MAD-S 1.6 quenched them from the melt at a median rate of about 70 K/ps, with springs to keep hot anions from pairing. r²SCAN, in an earlier build of our DFT code, then aged each by keeping whichever of over 100 local disturbances lowered it, and r²SCAN+rVV10 relaxed it to zero stress. This record uses 2 of them.", "check_against_measurements": "This film and charge haven't been checked. In the method's main check, which it missed, singly charged ions' barriers in SiO₂ and As₂Se₃ were about a quarter too low. Six looser comparisons were from 56% too low to 31% too high, and four disputed or doubtful measurements were missed by factors of 2 to 9.", "known_errors": "Cells' barriers scatter by a median 21% of their mean. A missed chain leaves a barrier too high, and a missed site too low. Searched twice as hard from another seed, 11 barriers under 2.8 eV moved by a mean of 7% (37% at worst). Higher ones are usually too high: 11 moved by a mean of 12% (39% at worst), mostly downwards. The RPA, at r²SCAN's structures, differed from 113 full shells' barriers by a mean of 4%, and VASP's r²SCAN from 14 barriers by 1%. In cells four times as large, 9 barriers at charge +1 moved by a mean of 1.4%, and 3 other saddles weren't found again. Real films have rarer and deeper traps, and other defects, than a few small cells do.", "film_alone": {"atoms_in_a_cell": {"Ca": 11, "Mg": 11, "O": 66, "Si": 22}, "density_g_per_cm3": 2.88, "r²SCAN_permittivity_at_Γ_as_a_median_of_three_cells": {"static": 7.91, "optical": 2.63}, "gap_at_Γ_eV": {"r²SCAN": 4.8, "r²SCAN+rVV10": 4.7, "PBEsol": 4.13, "HSE06": 5.9, "DD-PBE0": 7.95}}, "definitions": "A cell's barrier is the highest top on the lowest chain of hops found that takes the guest from its lowest site to a site at least 10 Å away, and counts from the lowest site. The search, in r²SCAN, pulled the guest from the low sites in many directions, ran elastic bands between some of them, converged the saddles that mattered, and relaxed to both sides of each. The other methods were run only at the first site and r²SCAN's one or two highest tops, so they can miss their own highest. It's that atom's own barrier, with no field and no other defect. The charge is the whole cell's, and the barrier has no correction for its images. The film's strain energy is that of its atoms as they stand, with the guest taken away, over the untouched film. Its lasting change compares the last site with the first, each emptied and relaxed. Two of the film's atoms count as bonded up to 0.33 Å over their covalent radii's sum, unless both are Si, Ge, B or P and they share two or more N, O or C neighbours. A bond is listed as broken or made only if their distance also changes by over 0.5 Å, and a metal's contacts with metals, Si or Ge aren't listed.", "this_charge's_mean_energy_over_the_stablest_at_mid-gap_eV": {"r²SCAN": 0.0, "HSE06": 0.0}, "mean_barrier_eV": {"r²SCAN": 2.52, "r²SCAN+rVV10": 2.53, "PBEsol": 2.23, "HSE06": 2.52, "DD-PBE0": 2.58}, "methods_spread_percent_of_r²SCAN's": 14, "methods_agree_on_the_cells'_order": true, "rates": {"about": "log₁₀ of the rate a second of such a move, from each method's mean barrier, with an assumed prefactor of 10¹³ a second, no field, and the film and the charge unchanged. An error of 0.2 eV is 1.5 powers of ten at 400 °C.", "100 °C": {"r²SCAN": -21.0, "r²SCAN+rVV10": -21.2, "PBEsol": -17.1, "HSE06": -21.0, "DD-PBE0": -21.8, "r²SCAN's_slowest_and_fastest_cells": [-27.4, -14.7]}, "400 °C": {"r²SCAN": -5.9, "r²SCAN+rVV10": -5.9, "PBEsol": -3.7, "HSE06": -5.9, "DD-PBE0": -6.3, "r²SCAN's_slowest_and_fastest_cells": [-9.4, -2.3]}}, "by_cell": {"cell 1": {"search": "251 pulls and 10 bands met 110 sites and 24 converged saddles, in 9,702 force calls, of which the last 3,994 gained little or nothing.", "barrier_eV": {"r²SCAN": 2.05, "r²SCAN+rVV10": 2.05, "PBEsol": 1.78, "HSE06": 2.15, "DD-PBE0": 2.25}, "r²SCAN": {"lowest_site": {"film's_bonds_changed": {"broken": {"Ca–O": 4}, "made": {"Ca–O": 3}}, "neighbours_Å": "O 1.98, O 1.98, O 2.02, O 2.11", "guest's_Bader_charge_e": 1.41, "cell's_moment_μB": 4.0, "guest's_Hirshfeld_moment_μB": 3.6, "highest_filled_level": {"over_the_film's_valence_edge_eV": 1.59, "share_on_the_guest": 0.89}, "lowest_empty_level": {"over_the_film's_valence_edge_eV": 3.03, "share_on_the_guest": 0.86}, "film's_strain_energy_eV": 3.19, "atoms_within_3.6_Å_of_the_guest_xyz": "O -0.95 0.81 -1.53; O 0.20 -0.29 1.95; O 1.89 0.70 0.15; O -0.08 -2.09 -0.26; O 0.23 2.83 0.97; Si -1.12 0.18 2.79; Si 3.01 -0.06 -0.69; Ca 1.71 -2.21 1.34; Si -0.48 -2.51 -1.77; Si -1.63 -0.03 -2.71; O -1.85 1.50 2.16; O -1.77 -1.60 -2.31; Ca 1.90 1.70 2.15; Ca -0.77 3.13 -1.09; O 2.96 -1.64 -0.45; O 2.62 0.11 -2.32"}, "highest_top": {"distance_from_the_lowest_site_Å": 10.2, "film's_bonds_changed_since_then": {"broken": {"Ca–O": 8, "Mg–O": 1}, "made": {"Ca–O": 7, "Mg–O": 1}}, "neighbours_Å": "O 1.87, O 1.93, O 2.20, O 2.37", "guest's_Bader_charge_e": 1.39, "cell's_moment_μB": 4.0, "guest's_Hirshfeld_moment_μB": 3.62, "highest_filled_level": {"over_the_film's_valence_edge_eV": 0.79, "share_on_the_guest": 0.84}, "lowest_empty_level": {"over_the_film's_valence_edge_eV": 2.47, "share_on_the_guest": 0.87}, "film's_strain_energy_eV": 4.77, "atoms_within_3.6_Å_of_the_guest_xyz": "O -1.59 -0.55 -0.83; O 1.60 0.66 -0.86; O -1.05 1.57 1.13; O 1.10 -2.09 0.11; Mg 1.47 -0.38 -2.54; Ca -0.11 0.40 2.93; Si -1.74 -0.52 -2.45; Si 1.81 2.24 -1.20; O -0.38 -0.06 -3.20; O 0.82 3.19 -0.41; O 2.23 -0.69 2.49; O 1.11 -2.32 -2.47; Si 1.22 -3.19 -1.11; O -1.91 -1.30 2.76"}, "hops": [{"top_eV": 0.74, "neighbours_at_the_top_Å": "O 2.08, O 2.10, O 2.18, O 2.30, O 2.48", "next_site_eV": 0.32, "neighbours_there_Å": "O 1.98, O 2.01, O 2.09, O 2.16", "guest_moves_Å": 2.3, "film's_largest_move_Å": 1.9, "lesser_sites_passed": 2}, {"top_eV": 1.94, "neighbours_at_the_top_Å": "O 1.87, O 1.99, O 2.07", "next_site_eV": 0.89, "neighbours_there_Å": "O 1.89, O 1.95, O 2.08, O 2.10", "guest_moves_Å": 5.4, "film's_largest_move_Å": 1.2, "lesser_sites_passed": 5}, {"top_eV": 1.86, "neighbours_at_the_top_Å": "O 1.81, O 1.84, O 2.26, Ca 3.33", "next_site_eV": 1.42, "neighbours_there_Å": "O 1.88, O 1.89, O 1.90, Ca 3.08", "guest_moves_Å": 2.3, "film's_largest_move_Å": 1.6, "lesser_sites_passed": 1}, {"top_eV": 2.05, "neighbours_at_the_top_Å": "O 1.87, O 1.93, O 2.20, O 2.37", "next_site_eV": 0.98, "neighbours_there_Å": "O 1.89, O 1.92, O 2.05, O 2.19", "guest_moves_Å": 2.1, "film's_largest_move_Å": 1.6}], "film's_bonds_changed_at_the_end": {"broken": {"Ca–O": 6, "Mg–O": 1}, "made": {"Ca–O": 4, "Mg–O": 1}}, "lasting_change_in_the_film_eV": 0.13}}, "cell 2": {"search": "32 paths that a learned potential proposed, 1763 pulls (98 of them drawing together atoms of the film that had lost a bond) and 27 bands met 667 sites and 186 converged saddles, in 72,659 force calls, of which the last 8,128 gained little or nothing. It had gone on from a lower site that was found after it first ended.", "barrier_eV": {"r²SCAN": 2.99, "r²SCAN+rVV10": 3.01, "PBEsol": 2.69, "HSE06": 2.89, "DD-PBE0": 2.91}, "r²SCAN": {"lowest_site": {"film's_bonds_changed": {"broken": {"Ca–O": 22, "Mg–O": 9, "Si–O": 4}, "made": {"Ca–O": 29, "Mg–O": 12, "Si–O": 3}}, "neighbours_Å": "O 1.89, O 1.96, O 1.98, O 2.18", "guest's_Bader_charge_e": 1.4, "cell's_moment_μB": 4.0, "guest's_Hirshfeld_moment_μB": 3.57, "highest_filled_level": {"over_the_film's_valence_edge_eV": 1.5, "share_on_the_guest": 0.87}, "lowest_empty_level": {"over_the_film's_valence_edge_eV": 3.28, "share_on_the_guest": 0.85}, "film's_strain_energy_eV": 2.06, "atoms_within_3.6_Å_of_the_guest_xyz": "O -1.09 -0.56 1.44; O 1.74 0.39 0.81; O 0.89 -0.51 -1.69; O -1.56 0.65 -1.38; Mg -0.05 0.90 -2.66; Si 1.92 -1.72 -1.43; O 0.02 2.47 1.69; Si 2.90 -0.72 1.02; O 1.19 -2.91 -0.52; Ca -2.37 1.63 1.46; Si -2.03 -1.84 1.74; O 3.20 -1.42 -0.45; Si -3.13 0.23 -1.69"}, "highest_top": {"distance_from_the_lowest_site_Å": 3.9, "film's_bonds_changed_since_then": {"broken": {"Ca–O": 3}, "made": {"Ca–O": 2}}, "neighbours_Å": "O 1.92, O 1.97, O 2.07, O 2.27", "guest's_Bader_charge_e": 1.34, "cell's_moment_μB": 4.0, "guest's_Hirshfeld_moment_μB": 3.5, "highest_filled_level": {"over_the_film's_valence_edge_eV": 1.19, "share_on_the_guest": 0.87}, "lowest_empty_level": {"over_the_film's_valence_edge_eV": 2.64, "share_on_the_guest": 0.82}, "film's_strain_energy_eV": 2.69, "atoms_within_3.6_Å_of_the_guest_xyz": "O 0.77 1.76 0.00; O -0.63 -1.54 1.06; O 0.25 0.29 -2.03; O -1.27 0.81 1.69; Si 0.25 1.85 -1.57; Si -0.69 -0.48 2.41; Si -1.95 -1.76 0.01; O -2.72 -0.46 -0.38; O 0.89 -0.19 2.70; O -1.13 -2.30 -1.28; O -1.32 2.24 -1.30; Mg 2.05 1.38 1.83; Mg -0.87 -1.18 -2.84; O 3.11 -0.01 0.79; Ca 2.28 -1.92 1.97"}, "hops": [{"top_eV": 2.99, "neighbours_at_the_top_Å": "O 1.92, O 1.97, O 2.07, O 2.27", "next_site_eV": 0.4, "neighbours_there_Å": "O 2.00, O 2.06, O 2.10, O 2.22, O 2.27", "guest_moves_Å": 4.8, "film's_largest_move_Å": 2.3, "lesser_sites_passed": 4}, {"top_eV": 1.86, "neighbours_at_the_top_Å": "O 1.94, O 2.00, O 2.06, O 2.10", "next_site_eV": 1.46, "neighbours_there_Å": "O 1.94, O 2.01, O 2.05, O 2.12", "guest_moves_Å": 0.4, "film's_largest_move_Å": 2.1}, {"top_eV": 1.91, "neighbours_at_the_top_Å": "O 1.85, O 1.93, O 1.99, O 2.33", "next_site_eV": 0.76, "neighbours_there_Å": "O 1.90, O 1.92, O 2.04, O 2.50", "guest_moves_Å": 2.2, "film's_largest_move_Å": 2.9, "lesser_sites_passed": 1}, {"top_eV": 1.9, "top_is": "the highest point of a pull or a band, as no saddle converged", "neighbours_at_the_top_Å": "O 2.02, O 2.04, O 2.06, O 2.20, Ca 2.85", "next_site_eV": 0.64, "neighbours_there_Å": "O 1.88, O 1.98, O 2.09, O 2.11", "guest_moves_Å": 1.3, "film's_largest_move_Å": 1.6, "lesser_sites_passed": 1}, {"top_eV": 2.04, "neighbours_at_the_top_Å": "O 1.85, O 1.90, O 2.18", "next_site_eV": 1.88, "neighbours_there_Å": "O 1.98, O 1.99, O 1.99, O 2.10", "guest_moves_Å": 2.3, "film's_largest_move_Å": 0.7}, {"top_eV": 2.23, "top_is": "the highest point of a pull or a band, as no saddle converged", "neighbours_at_the_top_Å": "O 1.93, O 2.01, O 2.04, O 2.27, Ca 2.85", "next_site_eV": 0.38, "neighbours_there_Å": "O 1.92, O 2.02, O 2.04, O 2.09", "guest_moves_Å": 2.5, "film's_largest_move_Å": 2.6, "lesser_sites_passed": 3}], "film's_bonds_changed_at_the_end": {"broken": {"Ca–O": 13, "Mg–O": 6}, "made": {"Ca–O": 11, "Mg–O": 7}}, "lasting_change_in_the_film_eV": 1.28}}}, "doubts": ["Some of these results are doubtful; see the notes after them."], "notes_on_the_results": {"doubts": ["In cell 2 the guest leaves the film damaged, so a lower way probably exists, which may be a collective one."]}, "run_times": ["further relaxations at one charge, in r²SCAN at the searches' cutoff, in our DFT code, 2 runs (111 atoms): 137 to 154 s each on one H100.", "a stretch of the search for hops, in r²SCAN at the searches' cutoff, in our DFT code, 9 runs (111 atoms): 888 to 4,252 s each on one H100.", "single points in r²SCAN, with the search for lower states, in our DFT code, 9 runs (110 to 111 atoms): 94 to 1,180 s each on 8 vCPUs (AMD EPYC 9755).", "single points in r²SCAN, then r²SCAN+rVV10, then PBEsol, with the search for lower states, in our DFT code, 5 runs (111 atoms): 321 to 548 s each on 8 vCPUs (AMD EPYC 9755).", "single points in HSE06, then DD-PBE0, with the search for lower states, in our DFT code, 3 runs (111 atoms): 43 to 45 s each on one H100.", "relaxations of the film with the guest taken out, in r²SCAN at the searches' cutoff, in our DFT code, 3 runs (110 atoms): 225 to 461 s each on 4 vCPUs (AMD EPYC 9755).", "searches for saddles and their ends with a learned potential, and not DFT, 4 runs (111 atoms): 526 to 695 s each on one shared H100.", "saddles from proposed paths, in r²SCAN at the searches' cutoff, in our DFT code, 2 runs (111 atoms): 615 to 676 s each on one H100.", "bands that could complete a lower chain, in r²SCAN at the searches' cutoff, in our DFT code (111 atoms): 96 s on one H100.", "single points in HSE06, then DD-PBE0, with the search for lower states, in our DFT code, 2 runs (111 atoms): 1,842 to 1,871 s each on 16 vCPUs (AMD EPYC 9755)."]}